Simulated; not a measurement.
{"formula": "BaTh2S5", "space_group": "P2_1/c", "property": "relaxed structure and formation energy", "method": {"name": "r²SCAN+rVV10", "program": "our DFT code", "known_error": "On compounds with a large volume per atom in our tests, it missed measured formation enthalpies by 0.06 eV per atom and volumes by 1.7% on average. Its competing phases and elements may have used any of our builds. Put on one zero, their energies agreed within 0.13 meV per atom in nine of ten, but about one magnetic run in fifty ended in another state."}, "notes": ["A learned potential took the relaxation's first steps, and DFT finished it. No distortion of lower symmetry was looked for, except any that an order of spins or orbitals brings, so the crystal may be unstable against one.", "The values with spin–orbit coupling rest on a further run, with no atom moved. All the others leave it out. In our tests on ThN and ThTe, the coupling raised the formation energy by 0.01 eV per atom in our DFT code, but by 0.06 and 0.03 in VASP.", "The hull is built from a list of measured and predicted phases of these elements, in the same method. Most of those were relaxed by a learned potential and then loosely by DFT, which in a few left the potential's cell as it was.", "In our tests the cohesive energies of Th to Cm missed by up to 1 eV per atom.", "A label such as Th1 counts that element's sites, in the structure's order.", "The formation energy is relative to bcc Ba, fcc Th and orthorhombic S₈.", "Our list of phases has no other structure of this formula, so none was compared.", "Thorium has no stable isotope, so this crystal is radioactive.", "The gap in r²SCAN+rVV10 is typically 20 to 30% too narrow, by our tests."], "values": {"formation_energy_eV_per_atom": -2.423, "energy_above_hull_meV_per_atom": 0, "cohesive_energy_eV_per_atom": 6.21, "band_gap_eV": 2.06, "gap_is_direct": true, "least_direct_gap_eV": 2.06, "density_g_per_cm3": 6.34, "volume_Å3_per_atom": 24.94, "magnetic_order": "none", "formation_energy_with_spin_orbit_eV_per_atom": -2.422, "band_gap_with_spin_orbit_eV": 2.03, "least_direct_gap_with_spin_orbit_eV": 2.03, "dimensions_of_bonding": 3, "is_polar": false, "nearest_neighbours_Å": {"Th–S": 2.75, "Ba–S": 3.09}, "neighbours": {"Ba": "9 S at 3.09 to 3.64 Å", "Th1": "7 S at 2.75 to 2.95 Å [1 more S at 3.80 Å]", "Th2": "8 S at 2.84 to 3.05 Å", "S1": "2 Th at 2.75 and 2.84 Å and 3 Ba (1 at 3.09, 1 at 3.23 and 1 at 3.64 Å)", "S2, S3 and S4": "3 Th at 2.83 to 3.05 Å and 2 Ba at 3.18 to 3.48 Å", "S5": "4 Th at 2.82 to 2.93 Å"}, "lowest_mixture_of_other_formulas": [{"formula": "ThS2", "space_group": "Pnma", "share_of_atoms": 0.562, "formation_energy_eV_per_atom": -2.329, "structure_is_from": "the Materials Project"}, {"formula": "Ba2ThS4", "space_group": "Pbam", "share_of_atoms": 0.438, "formation_energy_eV_per_atom": -2.42, "structure_is_from": "Alexandria"}], "energy_above_that_mixture_meV_per_atom": -54}, "structure": {"cell": {"a": 8.628, "b": 7.648, "c": 12.095, "beta": 90.34}, "sites": [["Ba", "4e", 0.0093, 0.0509, 0.3319], ["Th", "4e", 0.252, 0.5695, 0.491], ["Th", "4e", 0.4983, 0.5213, 0.1784], ["S", "4e", 0.0374, 0.1764, 0.0778], ["S", "4e", 0.2725, 0.6913, 0.7165], ["S", "4e", 0.2831, 0.1658, 0.812], ["S", "4e", 0.2882, 0.5474, 0.9981], ["S", "4e", 0.4593, 0.1608, 0.1003]], "relaxed_in": "r²SCAN+rVV10", "before_relaxation": {"source": "a calculated one from the Materials Project", "space_group": "P2_1/c", "cell": {"a": 8.673, "b": 7.695, "c": 12.192, "beta": 90.39}, "sites": [["Ba", "4e", 0.0096, 0.0507, 0.3319], ["Th", "4e", 0.2529, 0.5682, 0.4918], ["Th", "4e", 0.4979, 0.5196, 0.1787], ["S", "4e", 0.0354, 0.1754, 0.0771], ["S", "4e", 0.274, 0.6909, 0.7152], ["S", "4e", 0.2847, 0.1656, 0.8127], ["S", "4e", 0.2906, 0.5495, 0.9977], ["S", "4e", 0.4602, 0.1597, 0.1015]]}}, "notes_on_the_results": {"notes": ["Through its 9 S, Ba shares faces with 3 Ba and 3 Th, edges with 4 Th, and corners with 2 Ba and 7 Th. Through its 7 S, Th1 shares a face with 1 Ba, edges with 4 Ba and 6 Th, and corners with 1 Ba and 2 Th. Through its 8 S, Th2 shares faces with 2 Ba and 2 Th, edges with 5 Th, and corners with 6 Ba and 2 Th.", "The relaxed crystal is itself among the listed phases, one from the Materials Project, and the Materials Project or the COD lists a sample in its space group.", "No moments survive from a start with parallel spins.", "The band gap is direct, at Γ."]}, "run_times": {"relaxation_and_ground_state": ["The learned potential PET-MAD, first guess at the structure, which DFT may not use (32 atoms): 20 s on 4 vCPUs (Intel Xeon).", "Our DFT code, r²SCAN+rVV10 single point, 2 runs (32 atoms): 16 s (18 k-points, spin-polarised) and 18 s (48 k-points) on 16 vCPUs (AMD EPYC).", "Our DFT code, r²SCAN+rVV10 single point (32 atoms, 8 k-points): 23 s on 4 vCPUs (AMD EPYC).", "Our DFT code, r²SCAN+rVV10 relaxation (32 atoms, 18 k-points, 7 steps): 16 s on 16 vCPUs (AMD EPYC).", "Our DFT code, r²SCAN+rVV10 single point with band energies, 2 runs (32 atoms, 18 k-points): 12 s (bands at 5 k-points) and 41 s (bands at 58 k-points) on 16 vCPUs (AMD EPYC).", "Our DFT code, r²SCAN+rVV10+SOC single point with band energies (32 atoms, 8 k-points, bands at 13 k-points): 53 s on 16 vCPUs (AMD EPYC).", "Together these used 44 vCPU-minutes."]}}